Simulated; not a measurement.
{"formula": "SrMgSn", "space_group": "P-62m", "property": "band gap", "method": {"name": "HSE06, without phonons or spin–orbit coupling, but for the values that name the coupling", "program": "dft", "known_error": "In our tests HSE06 closed several narrow gaps, of up to 0.3 eV, and an optical one of 0.75 eV. A zero can also be false where the real crystal has a lower symmetry."}, "caution": "The crystal's structure or ground state is in some doubt; see the notes after the results.", "structure": {"cell": {"a": 7.909, "c": 4.93}, "sites": [["Sr", "3f", 0.4276, 0, 0], ["Mg", "3g", 0.7515, 0, 0.5], ["Sn", "1a", 0, 0, 0], ["Sn", "2d", "1/3", "2/3", 0.5]], "relaxed_in": "r²SCAN", "starting_structure": "a calculated one from the Alexandria database"}, "values": {"band_gap_eV": 0.0, "band_gap_with_spin_orbit_eV": 0.0}, "ground_state": {"method": "r²SCAN", "program": "dft", "energy_above_hull_meV_per_atom": 27, "band_gap_eV": 0.0, "band_gap_with_spin_orbit_eV": 0.0, "magnetic_order": "none"}, "notes_on_the_results": {"notes": ["The bands touch, cross or nearly do, so any gap is under 0.05 eV.", "The band edges aren't followed once the gap has closed, so how far the bands overlap or have crossed is unknown.", "When HSE06 is made self-consistent with spin–orbit coupling, any gap is still under 0.05 eV.", "The remaining notes are on the crystal's structure and ground state.", "The crystal lies 27 meV per atom above another structure of this formula, a measured one (COD 1523525) in space group Pnma.", "The ground state's bands, in r²SCAN, touch or overlap only slightly, and that functional can close a real gap."]}, "run_times": {"this_property": ["HSE06 single point with band energies (9 atoms, 96 k-points, bands at 4 k-points): 53 s on 16 vCPUs (AMD EPYC).", "HSE06+SOC single point with band energies (9 atoms, 96 k-points, bands at 2 k-points): 3.6 min on 32 vCPUs (AMD EPYC).", "Together these used 2.2 vCPU-hours."]}}